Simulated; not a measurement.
{"step": "Mo(NH)Cl3* → Mo(HCl)NCl2*", "face": "β-Mo₂N(001)", "about": "Part of a network of reactions for the thermal atomic layer deposition of Mo2N on itself. The slab was cut from the crystal at rev-vdW-DF2's lattice (a = 4.244, c = 7.987 Å), and is 10.3 Å thick, with its lowest 67% of atoms held and Mo and N outermost. In rev-vdW-DF2 it had the lowest surface energy of 12 endings with the film's own formula, of 8 low-index faces that aren't polar, each in its smallest cell. In rev-vdW-DF2's tests of this slab with Cl, CO and an adatom, a finer k-mesh than the energies' moved an energy of adsorption by up to 0.03 eV (1.3%), a wider cell (where the site was the same) by 0.01 eV (0.4%), and more held layers by 0.01 eV (0.6%), where the percentages are of those energies' mean size. In rev-vdW-DF2 3.5% of the bulk crystal's phonon modes are imaginary, down to 125i cm⁻¹, so it may distort, though this slab didn't. By that functional's static energies this ending would take up more N wherever the film is stable, so a lone fragment here binds to a face that would probably be partly covered. Vibrations are taken on a rigid slab, so by the reduced mass the stretch of a bond to one of its N, other than H's, can be a quarter or more too low. The film is taken to be this form of the crystal, though it may grow in another, or be amorphous.", "method": "Plane-wave PAW DFT in our DFT code. rev-vdW-DF2 made the structures and vibrations, from starts that learned potentials proposed, and r²SCAN+rVV10, optB88-vdW and RPBE are single points on those structures. optB88-vdW is close kin to rev-vdW-DF2, so their agreement shows little, and RPBE has no dispersion, so it binds large fragments too weakly. A star marks what is adsorbed. Each fragment is alone in its cell on a clean face, where a film that grows is crowded and rough. Energies are electronic, with no zero-point energy unless they say so. The slab is Mo72N36, with its lowest 72 atoms held, in a cell of 1.08 nm² by 27.5 Å, with a dipole correction. Its k-mesh is 2×2 shifted for structures and 3×3 shifted for energies, which are extrapolated from a Gaussian smearing of 0.2 eV. Each energy had a search for lower electronic states. rev-vdW-DF2's also tested for a magnet, and the other methods have spin only where it found one. Wavenumbers are with the slab held still, so by the reduced mass the stretch of a bond to one of its atoms is too low, by up to about half where that atom is much the lighter. Reactants and products are each at their lowest found, and apart, from runs that aren't among those timed here. Atoms count as bonded within 1.22 times the sum of their covalent radii plus 0.1 Å, and hollows of different stacking aren't told apart.", "search": "The learned potential PET-MAD began 18 scans and 40 guesses with the bonds half made, and refined the lowest, which it also tried at 24 other places. Another learned potential climbed from 32 copies of the lowest tops. DFT tried 2 of the lowest paths, and a lower one may exist. Moves between sites and conformers are taken to be faster than the step. One calculator jumped between all these structures, which is the likely cause of any warning on its trajectory's energy.", "known_errors": ["Against 15 barriers of small molecules on Ru, Rh, Ir and NiAl, derived from measurements (three are those of functionals that match molecular beams, one of them RPBE), the mean absolute error was 0.41 eV (46% of the mean size) in rev-vdW-DF2, 0.50 (55%) in r²SCAN+rVV10, 0.35 (39%) in optB88-vdW and 0.16 (18%) in RPBE. On average rev-vdW-DF2 put the 7 from the gas 0.56 eV (77%) too low, the 5 splittings on the surface 0.29 eV (31%) too low and the 3 recombinations 0.28 eV (22%) too high. In rev-vdW-DF2, 29 differences between them of over 0.2 eV (0.87 on average) were 58% off, and 86% had the right sign. So rev-vdW-DF2 missed our pass mark (0.2 eV and 25%, with differences under 50% off and 85% right in sign). RPBE met it. Trends between faces are barely tested. No measured case had a halogen, a precursor or a large ligand, or was on Mo or a silicide.", "In all 26 whole reactions that were checked against tabulated enthalpies (of metal halides, carbonyls and RuO₄), all four methods put the way from the gaseous precursor to the film too far uphill, by a mean 1.6 to 1.9 eV a molecule (47% to 57% of the mean size). Their spread doesn't show this error, and how it's shared among the steps is unknown.", "A random 162 steps were searched again on PET-MAD alone, about three times as hard and from another seed. In rev-vdW-DF2 its top was over 0.1 eV lower (about 14% of a typical barrier) in 24, and that much higher in 11. Only 10 of the lower ones were converged saddles that lead to the products, and those were at most 0.5 eV lower.", "As a test of the program alone, VASP made r²SCAN+rVV10 single points on the same structures for 1099 steps of smaller fragments without spin. Its barriers differed from our DFT code's by a mean 0.004 eV (0.6% of their mean size), and by at most 0.03."], "outcome": "In DFT a rough band between a minimum of the reactants and one of the products showed no saddle above both, so the top is the highest minimum on it.", "top_above_the_reactants_eV": {"rev-vdW-DF2": 2.19, "r²SCAN+rVV10": 2.3, "optB88-vdW": 2.19, "RPBE": 1.79, "range": "0.51 eV, 24% of their mean size (0.11 eV without RPBE)"}, "reaction_energy_eV": {"rev-vdW-DF2": 2.07, "r²SCAN+rVV10": 2.15, "optB88-vdW": 2.07, "RPBE": 1.95, "range": "0.20 eV, 10% of their mean size (0.08 eV without RPBE)", "signs": "agree"}, "rates": {"about": "By transition-state theory, at kT/h over the highest in free energy of the top and the two sides, with no tunnelling, diffusion or count of equivalent paths. Where two fragments meet, a constant is per site, and is to be multiplied by both coverages. The adsorbate's atoms vibrate harmonically on a rigid slab, with imaginary modes and those under 50 cm⁻¹ raised to that, which understates the entropy of what is loosely bound.", "°C": [200, 300, 400], "forward": {"rev-vdW-DF2_zero_point_change_to_the_top_eV": -0.1, "rev-vdW-DF2_prefactor_over_the_top_at_300_°C_per_s": "2.5e+14", "log10_rate_constant_per_s": {"rev-vdW-DF2": [-8.0, -3.9, -1.1], "r²SCAN+rVV10": [-9.1, -4.9, -1.9], "optB88-vdW": [-8.0, -4.0, -1.1], "RPBE": [-6.0, -2.4, 0.1], "range": [3.1, 2.5, 2.0], "range_without_RPBE": [1.1, 1.0, 0.8]}}, "backward": {"rev-vdW-DF2_zero_point_change_to_the_top_eV": -0.01, "rev-vdW-DF2_prefactor_over_the_top_at_300_°C_per_s": "4.3e+13", "log10_rate_constant_per_s": {"rev-vdW-DF2": [12.3, 12.6, 12.9], "r²SCAN+rVV10": [12.0, 12.4, 12.6], "optB88-vdW": [12.3, 12.6, 12.9], "RPBE": [13.0, 13.1, 13.1], "range": [1.0, 0.7, 0.5], "range_without_RPBE": [0.3, 0.2, 0.3]}}}, "in_rev-vdW-DF2": {"apart": {"Mo(NH)Cl3*": "Mo to 4 Mo; Cl to 1 Mo (×3); N to 1 Mo", "Mo(HCl)NCl2*": "Mo to 4 Mo; Cl to 1 Mo (×3); N to 1 Mo"}, "along_the_path": {"before": {"eV_against_the_top_on_the_structures_mesh": -2.21, "parting_N5–H6_Å": 1.03, "forming_Cl2–H6_Å": 5.04, "bonded": "Mo to 4 Mo; Cl to 1 Mo (×3); N to 1 Mo"}, "top": {"eV_against_the_top_on_the_structures_mesh": 0.0, "parting_N5–H6_Å": 1.86, "forming_Cl2–H6_Å": 1.34, "bonded": "Mo to 4 Mo; Cl to 1 Mo (×2); N to 1 Mo"}, "after": {"eV_against_the_top_on_the_structures_mesh": 0.0, "parting_N5–H6_Å": 1.86, "forming_Cl2–H6_Å": 1.34, "bonded": "Mo to 4 Mo; Cl to 1 Mo (×2); N to 1 Mo"}}, "at_the_top": {"bonds_to_the_slab_Å": {"Mo1–Mo(s)": [2.76, 2.9, 2.9, 3.18], "Cl3–Mo(s)": [2.48], "Cl4–Mo(s)": [2.48], "N5–Mo(s)": [2.03]}, "own_bonds_Å": {"Mo1–Cl2": 2.94, "Mo1–Cl3": 2.41, "Mo1–Cl4": 2.41, "Mo1–N5": 1.76, "Cl2–H6": 1.34}, "bader_charge_e": -0.98, "bader_charges_e": {"Mo1": 1.14, "Cl2": -0.36, "Cl3": -0.57, "Cl4": -0.57, "N5": -0.97, "H6": 0.36}, "work_function_eV": {"clean": 4.15, "with_it": 4.45}, "d_band_centre_of_the_bonded_atoms_when_clean_eV": -0.3, "largest_move_of_a_slab_atom_Å": 0.14, "wavenumbers_cm-1": "37 52 64 85 92 107 124 171 216 217 286 294 328 457 465 536 798 2203", "structure_Å": "Mo1 0.00 0.00 1.84; Cl2 0.60 0.60 4.65; Cl3 -1.95 1.35 2.27; Cl4 1.34 -1.96 2.27; N5 1.25 1.23 1.77; H6 1.21 1.21 3.62; Mo(s) 1.27 1.27 -0.26; Mo(s) -1.67 -1.66 -0.29; Mo(s) 1.19 -1.69 -0.20; Mo(s) -1.68 1.20 -0.20"}}, "notes": ["In RPBE the top lies below the reactants or the products, so the barrier is only the rise to the higher of those."], "doubts": ["Some of these results are doubtful; see the notes after them."], "notes_on_the_results": {"doubts": ["Mo(NH)Cl3* had the program's warning on its electronic state: density in vacuum."]}, "run_times": ["a search for a fragment's poses with the learned potential PET-MAD (114 atoms): 699 s on 16 vCPUs (AMD EPYC).", "a search for a step's saddles with the learned potential PET-MAD (114 atoms): 1,530 s on 16 vCPUs (Intel Xeon).", "rev-vdW-DF2 search for a saddle and its ends in our DFT code, with the learned potential PET-MAD choosing the steps, 2 runs (114 atoms): 1,294 to 3,284 s each on 16 vCPUs (Intel Xeon).", "rev-vdW-DF2 relaxation of a slab in our DFT code (108 atoms): 56 s on 16 vCPUs (AMD EPYC).", "rev-vdW-DF2 single point on a slab in our DFT code, with a search for lower electronic states, 3 runs (108 to 114 atoms): 31 to 1,487 s each on 16 vCPUs (AMD EPYC, Intel Xeon).", "r²SCAN+rVV10 single point on a slab in our DFT code, with a search for lower electronic states, 2 runs (108 to 114 atoms): 227 to 955 s each on 16 vCPUs (AMD EPYC, Intel Xeon).", "optB88-vdW single point on a slab in our DFT code, with a search for lower electronic states, 2 runs (108 to 114 atoms): 95 to 128 s each on 16 vCPUs (AMD EPYC, Intel Xeon).", "RPBE single point on a slab in our DFT code, with a search for lower electronic states, 2 runs (108 to 114 atoms): 67 to 122 s each on 16 vCPUs (AMD EPYC, Intel Xeon).", "searches for saddles and their ends with a learned potential, and not DFT (114 atoms): 15 s on one shared H100.", "rev-vdW-DF2 force constants of an adsorbate by finite differences in our DFT code (114 atoms): 1,382 s on 16 vCPUs (Intel Xeon)."]}